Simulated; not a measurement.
{"formula": "Ag2HgSnTe2S2", "space_group": "Fmm2", "property": "electric field gradients and quadrupole couplings", "method": {"name": "r²SCAN+rVV10", "program": "dft", "known_error": "These runs use's own PAW data, which differ from the ground state's."}, "notes": ["The gradients are for atoms at rest. Vzz is the tensor's principal value of largest size. A coupling is the size of eQVzz/h, for the isotope's tabulated quadrupole moment Q (Stone, IAEA, INDC(NDS)-0833, 2021).", "Spin–orbit coupling is left out, which can move the gradients at and beside Hg, Sn and Te. In our tests it moved some heavy elements' by next to nothing, and Bi's in Bi₂Se₃ by over half.", "We haven't compared a gradient at Hg with measurement, so the known error doesn't cover it.", "The remaining notes are on the crystal's structure and ground state.", "r²SCAN+rVV10 puts Cu's and Ag's filled d levels too high, so such a compound's gap is typically 0.6 to 1.1 eV too narrow, and can close."], "caution": "Some of these results are doubtful; see the notes after them.", "values": {"sites": {"Ag": {"Vzz_1e21_V_per_m2": 5.6, "asymmetry": 0.48}, "Hg": {"Vzz_1e21_V_per_m2": -10.5, "asymmetry": 0.71, "Vzz_axis": "along b", "isotope": "201Hg", "quadrupole_coupling_size_MHz": 98.4, "highest_NQR_line_MHz": 53.2}, "Sn": {"Vzz_1e21_V_per_m2": -0.71, "asymmetry": 0.34}, "Te": {"Vzz_1e21_V_per_m2": -46.3, "asymmetry": 0.78}, "S": {"Vzz_1e21_V_per_m2": 10.2, "asymmetry": 0.12, "isotope": "33S", "quadrupole_coupling_size_MHz": 17.1, "highest_NQR_line_MHz": 8.57}}}, "structure": {"cell": {"a": 8.416, "b": 8.862, "c": 12.253}, "sites": [["Ag", "8b", 0.25, 0.25, 0], ["Hg", "4a", 0, 0, 0.2178], ["Sn", "4a", 0, 0, 0.7135], ["Te", "8c", 0, 0.2448, 0.8508], ["S", "8d", 0.2366, 0, 0.5963]], "relaxed_in": "r²SCAN+rVV10", "starting_structure": "a calculated one from the Open Quantum Materials Database"}, "ground_state": {"method": "r²SCAN+rVV10", "program": "dft", "energy_above_hull_meV_per_atom": 80, "magnetic_order": "none"}, "notes_on_the_results": {"notes": ["At Ag, Sn, Te and S, a coarser mesh of k-points may change the gradient by up to a quarter, or by 0.04 × 10²¹ V/m² where it is small."]}, "run_times": {"this_property": ["r²SCAN+rVV10 single point with electric field gradients (8 atoms, 2,025 k-points): 3.0 min on 4 vCPUs (Intel Xeon).", "r²SCAN+rVV10 single point with electric field gradients on a coarser k-mesh as a check (8 atoms, 864 k-points): 52 s on 4 vCPUs (Intel Xeon).", "Together these used 16 vCPU-minutes."]}}